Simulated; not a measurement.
{"formula": "ScPdSb", "space_group": "F-43m", "property": "point defect", "of": {"defect": "Te on Sb's site"}, "method": {"name": "DD-RSH-CAM supercell at one k-point, with the atoms held where r²SCAN left them after a search in PBEsol, and corrected for its size", "program": "VASP 6.6.1, with our DFT code for the band gap and the permittivities, our DFT code for the step to the valence-band top, and pydefect 0.10.1 for the correction", "known_error": "Seventeen donors' levels were 0.19 eV from measured ones on average, but the six deeper than 0.1 eV were 0.4 off and the worst 1.7. Any check of this hybrid's levels against measurement, here or in the notes, used r²SCAN's step from the supercell's highest filled level to the valence-band top. None was repeated with the hybrid's own step, which is used here. That step is calculated in our DFT code, and is taken to be the same in VASP."}, "notes": ["Charges from +1 to −1 were calculated, in a supercell of 48 atoms whose images lie 11.0 Å apart. There, at one mean-value k-point, away from Γ, VASP relaxed ten defect structures with PBEsol, and then, with r²SCAN, the best at each charge that the defect held. A relaxation stops, often at its first step in the second functional, once it is predicted to gain under 4 meV more in the first or 8 meV in the second, and that gain is counted. One that runs out of steps may have up to 50 meV left. The size correction (after Kumagai and Oba) uses a static permittivity of 19.4.", "Only the nearest neighbours are listed, so longer bonds may be left out.", "A shallow level's depth isn't the hybrid's own, since the model takes its mass and permittivity from the study in r²SCAN."], "caution": "Some of these results are doubtful; see the notes after them.", "structure": {"cell": {"a": 6.342}, "sites": [["Sc", "4a", 0, 0, 0], ["Pd", "4c", 0.25, 0.25, 0.25], ["Sb", "4b", 0.5, 0.5, 0.5]], "relaxed_in": "r²SCAN", "starting_structure": "a calculated one from the Materials Project"}, "values": {"host_band_gap_eV": 0.31, "stable_charges": null, "transition_levels": [{"charges": "+1/0", "above_valence_band_eV": 0.28, "below_conduction_band_eV": 0.03, "kind": "shallow donor"}]}, "ground_state": {"method": "r²SCAN", "program": "our DFT code", "energy_above_hull_meV_per_atom": 0, "magnetic_order": "none"}, "notes_on_the_results": {"notes": ["VASP then ran DD-RSH-CAM on two of the defect's structures and on the perfect cell, with the atoms held. Those are the states that were stable in r²SCAN or might become so, and the hybrid hasn't tested any other charge. The valence-band top is the perfect cell's highest level, moved by DD-RSH-CAM's own step from its k-point to the true top, and the gap of 0.3 eV is DD-RSH-CAM's by our DFT code. These values leave out spin–orbit coupling, which narrows the ground state's gap by 0.06 eV. The step from the perfect cell's highest filled level to the valence-band top is 0.62 eV, by two DD-RSH-CAM runs in our DFT code on r²SCAN's structures: the perfect supercell at its one k-point, and the crystal's own cell on a k-mesh. Having only one k-point shifts that level, usually downwards through the exact exchange, and counting the step from it cancels that error. DD-RSH-CAM's share of exact exchange falls from 100% at short range to 6% at long range, which is the inverse of the crystal's electronic permittivity, and is half way between at 0.4 Å. Where a band edge is made of d levels whose shell isn't full, DD-RSH-CAM's gap can be far too wide: by 1 to 3 eV in the monoxides from MnO to NiO (Liu et al., 2020, J. Phys.: Condens. Matter 32, 015502). In our tests it is 0.7 eV too wide in TiO₂, whose shell is empty, and in LiCoO₂, whose cobalt has no moment, it is 6.5 eV where HSE06 gives 4.2.", "The level (+1/0) is shallow: no deeper state of its electron was found, and a hydrogen-like model with a calculated band mass of 0.82 free-electron masses binds it by roughly 0.03 eV.", "Counting from the valence-band top, the study from r²SCAN's energies, in HSE06's gap of 0.5 eV, has (+1/0) shallow, about 0.03 eV from the conduction-band bottom by a hydrogen-like model.", "At a charge of +1, it has 4 Pd at 2.75 Å and 6 Sc at 3.21 Å, where Sb had 4 Pd at 2.75 Å and 6 Sc at 3.17 Å.", "In DD-RSH-CAM some of the charge is in a band at a charge of 0, so that state is left out.", "This method can miss carriers that trap themselves on low-spin Co in its oxides, so it may miss one on Pd here, and a shallow level may in truth be deep. At a charge of −1 the extra electrons spread widely from each of the search's usual starting structures that settled in PBEsol, whose conduction band lies too low. So four distorted starting structures were relaxed again at a k-point where that band lies 0.43 eV higher. None gave a settled structure with those electrons localised in the gap. A DX centre isn't ruled out.", "These further numbers aren't settled. A state at a charge of 0 isn't counted, since some of the charge is in a band. If it is counted, then by DD-RSH-CAM's own states, at +1 and 0, (+1/0) lies 0.14 eV above the valence-band top. The energy of so spread an electron depends on the cell. At its one k-point, the perfect crystal's lowest empty level lies 0.06 eV above the conduction-band bottom, and the electron gains up to 0.12 eV by exchange with itself.", "This study doesn't settle the stable charges, so no value is given for them.", "The remaining notes are on the crystal's structure and ground state.", "Without spin–orbit coupling, a narrow gap in r²SCAN of a compound of Sb, Te, Hg or Tl can be too wide as well as too narrow."]}, "run_times": {"this_property": ["Our DFT code, r²SCAN DFPT permittivity and Born charges with their ground state (3 atoms, 7×7×7 k-mesh, further k-points of its own for the field's response): 20 s on 4 vCPUs (AMD EPYC).", "Our DFT code, RPA@r²SCAN dielectric matrix at one q-point with its ground state (3 atoms, 2×2×2 k-mesh, 572 empty bands, 150 eV screening cutoff): 6 s on 4 vCPUs (AMD EPYC).", "Our DFT code, DD-RSH-CAM single point (3 atoms, 6×6×6 k-mesh): 16 s on 16 vCPUs (AMD EPYC).", "Our DFT code, DD-RSH-CAM's screened stand-in single point with band energies (3 atoms, 6×6×6 k-mesh, bands at 1 k-point): 22 s on 16 vCPUs (AMD EPYC).", "Our DFT code, r²SCAN single point (3 atoms, 5×5×5 k-mesh): 5 s on 4 vCPUs (AMD EPYC).", "Our DFT code, HSE06 single point with band energies (3 atoms, 6×6×6 k-mesh, bands at 1 k-point): 17 s on 16 vCPUs (AMD EPYC).", "Our DFT code, r²SCAN single point with band energies (3 atoms, 7×7×7 k-mesh, bands at 4 k-points): 6 s on 4 vCPUs (AMD EPYC).", "Our DFT code, r²SCAN DFPT Γ-point phonons, permittivity and Born charges with their ground state (3 atoms, 7×7×7 k-mesh, further k-points of its own for the field's response): 25 s on 4 vCPUs (AMD EPYC).", "pydefect, finite-size charge corrections, 10 runs: 2 to 3 s each on 4 vCPUs, summing to 26 s.", "Our DFT code, DD-RSH-CAM single point of the perfect supercell for the step to the valence-band top (48 atoms, 1 k-point): 14 s on 16 vCPUs (Intel Xeon).", "Our DFT code, DD-RSH-CAM single point with band edges for the step to the valence-band top (3 atoms, 392 k-points): 8 s on 16 vCPUs (Intel Xeon).", "Its runs, timed or not, include those on the perfect crystal, and the semilocal search for the defect's structures."]}}